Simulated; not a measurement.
{"property": "core-level binding energies and their shifts (XPS)", "surface": "hydroxylated α-Al₂O₃(0001), with 15.3 bridging OH per nm²", "species": "WOCl4 (tetrachlorooxotungsten), adsorbed whole. Its W is bonded to 1 O of the surface. It accepts 6 hydrogen bonds. Within the slab 1 Al–O bond opened.", "structure_from": "r²SCAN+rVV10 in our DFT code relaxed it, after a search with a learned potential. It's the lowest structure found in which the adsorbate stays whole, and its reactions, which may lead lower, weren't searched for. In that functional it lies at -1.09 eV from the clean slab and the free adsorbate.", "series": ["Core levels after adsorption of compounds of W on hydroxylated α-Al₂O₃(0001), with 15.3 bridging OH per nm², changing the ligands", "Core levels after adsorption of WOCl4 on hydroxylated crystalline oxides, changing the oxide", "Core levels after adsorption of WOCl4 on the metals, nitrides and oxides that meet in selective deposition, changing the surface", "Core levels after adsorption of WOCl4 on α-Al₂O₃(0001), changing how the surface is ended"], "slab": "The slab was cut from the bulk crystal, with 4 Al–O₃–Al layers, of which the lowest is held. Each outer Al was replaced by three H. Its back is bare and relaxed. Here its cell has 49 Al, 85 O, 21 H, W and 4 Cl in all, on 1.37 nm², which makes 0.73 of the added species per nm².", "definition": "A binding energy is the energy that takes one electron out of that atom's core shell, with the other electrons relaxed and the nuclei held, as in the main line of an X-ray photoelectron spectrum (XPS). It counts from the clean face's vacuum level, with the substrate's own lines held where they are on the clean face, as spectra are aligned in practice. A measured spectrum counts from the sample's Fermi level, and so lies several eV lower, so it's the distances between the lines here, the substrate's included, that compare with one. A shift is this line less the other, so that a positive one is a higher binding energy. Its initial-state part is the change in the depth of the shell's Kohn–Sham level without a hole, and its final-state part is the rest, which is negative where the hole is better screened. Satellites, multiplets and vibrations are left out.", "method": "Plane-wave PAW DFT in VASP 6.6.1, in r²SCAN, HSE06 and PBEsol, all on that one structure, with a cutoff of 450 eV, real-space projectors, Gaussian smearing of 0.05 eV, the Γ point, and the Coulomb kernel cut off across the vacuum. The PAW files are Al_GW, O, H, W_sv_GW and Cl_GW. Each energy is the difference of two self-consistent total energies, with and without the hole (ΔSCF). The hole is spherical and has no spin, and the rest of the core is frozen. The runs have no spin. The electron leaves the slab. Our own classical correction turns the thin slab, with a hole in every cell, into a thick solid with one hole. It treats the hole as a charge in a layered dielectric (after Komsa and Pasquarello, Phys. Rev. Lett. 110, 095505, 2013), whose permittivity is the slab's own answer to a field in r²SCAN. With a hole the bands' fillings are held, with few or no empty bands, so VASP's warnings of too few bands and of their order are expected. The energy is minimised until a step gains under 3 meV, or for at most 16 steps (twice, if those still gain over 30), in PBEsol from the ground state's orbitals, and then in each other functional from the last one's. That aims at the state which grows out of the ground state, though where the hole pulls an empty level down, electrons can drift into it. Charges are Bader's, from critic2, and count the hole's own. They're only a rough guide to a shift, since a hole makes its atom's basin swell, and the border between two atoms of one element moves easily. So a species' gain of Bader electrons overstates what the hole draws from the slab, most of all where its atom is bonded to the surface. A bond here is a distance within about 0.4 Å of the sum of two covalent radii.", "scale": "The calculation gives only differences, so each functional is made to match one measured line of each element, which no shift depends on: W 4f7/2 at 31.4 eV from the Fermi level in tungsten (as given by the X-Ray Data Booklet), with HSE06 made to match r²SCAN on a smaller cell of it; Cl 2p3/2 at 207.39 eV in HCl gas (as given by Beach, 1985); O 1s at 539.9 eV in H2O gas (as given by Ozaki et al., 2016); Al 2p3/2 at 72.7 eV from the Fermi level in aluminium (as given by Preobrajenski et al., 2021), with HSE06 made to match r²SCAN on AlCl3 gas instead. ", "known_errors": "Our lab check was on OH, water and small molecules on oxides, half of them on TiO₂. r²SCAN missed 14 measured shifts between two lines of one element in one sample by 0.30 eV on average, or 11% of their mean size (HSE06 by 0.31 eV and PBEsol by 0.29 eV), and by 1.1 at most, and had the right sign in 14 of the 14 of 0.2 eV or more. It missed 4 distances between lines of unlike elements by 0.34 eV on average, or 0.16% (HSE06 by 0.26 eV and PBEsol by 0.53 eV), and by 0.5 at most. That met our own marks. It had no case like this one, with such a species on this sort of substrate, so these values' errors may be larger. A transition metal's own line in a compound is less sure: r²SCAN missed 6 measured shifts of Ti, Cr, Fe and Co between gases by 0.45 eV on average, or 18% (HSE06 by 0.30 eV). The scale of W and Al is set in a metallic crystal, and carries over to other materials less well. On such scales r²SCAN's binding energies of gases were off from measurements by -0.1 to +0.1 eV for Sn, -1.2 to -0.3 eV for Ti, -1.1 to -0.3 eV for Cr, +0.3 to +0.4 eV for Fe and +0.2 to +0.9 eV for Co (at most 0.3%), and no other element was tested. A distance between such a line and another element's has that error too, and shifts between like compounds should be surer. On the molecules by which we chose the PAW files, r²SCAN's shifts differed on average from those of all-electron PySCF, whose whole core relaxes, by 0.07 eV for W (1%; 4 molecules; 0.03 eV in the final-state part alone), 0.09 eV for Cl (3%; 7 molecules; 0.03 eV in the final-state part alone), 0.03 eV for O (2%; 8 molecules; 0.05 eV in the final-state part alone) and 0.15 eV for Al (6%; 6 molecules; 0.09 eV in the final-state part alone). In tests on a few insulators and semiconductors, a line moved by 0.03 eV on average and 0.16 at most with the holes twice as far apart, at the same coverage (21 holes, in PBEsol); by 0.03 eV on average and 0.10 at most with a thicker slab (9 holes, in PBEsol); by 0.01 eV on average and 0.08 at most with a finer k-mesh (15 holes, in PBEsol); by 0.03 eV on average and 0.13 at most with a cutoff of 600 eV and exact projectors (9 holes, in r²SCAN). Between our thin slabs of one compound, the distance of the substrate's own lines from each other varies by up to about 0.4 eV (0.7 in SrTiO₃). No shift of a surface species from a free molecule was checked against measurements, and such a one also has the error of the face's vacuum level. The lines are for this coverage, and include the field of the species in the other cells. In three PBEsol tests outside metals, a quarter of the coverage moved a line by 0.14 to 0.37 eV, or 14 to 27% of the species' change to the vacuum level. A line also depends on its structure: bonds 0.02 Å shorter moved one molecule's Hf 4f by 0.22 eV.", "substrate": {"about": "Its own lines are of a hole on one atom near the clean slab's middle, which is only 4 Å under its outermost atoms, moved by their initial-state shifts to the mean of that element's atoms there.", "binding_energy_eV": {"Al 2p3/2": {"r²SCAN": 77.52, "HSE06": 77.42, "PBEsol": 77.28}, "O 1s": {"r²SCAN": 534.24, "HSE06": 534.16, "PBEsol": 534.34}}, "standard_deviation_of_those_atoms'_levels_in_r²SCAN_eV": {"Al": 0.13, "O": 0.04}, "electronic_permittivity_in_the_slab's_middle_in_r²SCAN": 3.1, "change_of_the_vacuum_level_from_the_clean_face's_in_r²SCAN_eV": 1.44}, "lines": [{"line": "W 4f7/2", "atom": "W1", "which_is": "W in WOCl4, bonded to O and 4 Cl, and to O of the surface", "atoms_like_it_with_itself": 1, "bond_lengths_ang": {"O": [1.7], "Cl": [2.29, 2.35, 2.37, 2.46], "surface O": [2.01]}, "height_over_the_clean_face's_outermost_heavy_atom_ang": 2.7, "binding_energy_eV": {"r²SCAN": null, "HSE06": null, "PBEsol": null}}, {"line": "Cl 2p3/2", "atom": "Cl2", "which_is": "Cl in WOCl4, bonded to W", "atoms_like_it_with_itself": 1, "bond_lengths_ang": {"W": [2.46]}, "hydrogen_bonds": ["accepted from O, 2.15 Å from the H"], "height_over_the_clean_face's_outermost_heavy_atom_ang": 2.8, "binding_energy_eV": {"r²SCAN": 202.48, "HSE06": 202.52, "PBEsol": 202.51}, "shifts": [{"from": "free WOCl4's Cl bonded to W", "eV": {"r²SCAN": -3.53, "HSE06": -3.54, "PBEsol": -3.51}, "initial-state_part_in_r²SCAN_eV": -2.77, "final-state_part_in_r²SCAN_eV": -0.76}], "in_r²SCAN": {"bader_charge_without_and_with_the_hole_e": [-0.64, 0.04], "species'_gain_of_bader_electrons_with_the_hole": 0.15, "correction_for_the_hole's_images_already_included_eV": 2.56}}, {"line": "Cl 2p3/2", "atom": "Cl3", "which_is": "Cl in WOCl4, bonded to W", "atoms_like_it_with_itself": 3, "bond_lengths_ang": {"W": [2.35]}, "hydrogen_bonds": ["accepted from O, 2.53 Å from the H", "accepted from O, 2.16 Å from the H"], "height_over_the_clean_face's_outermost_heavy_atom_ang": 2.8, "doubt": "Its energy was slow to settle, probably as electrons drifted into a level that the hole pulls down. So every functional's value may include some or all of that transfer, and a measured line may be split, or lie higher. ", "binding_energy_eV": {"r²SCAN": 203.4, "HSE06": 203.45, "PBEsol": 203.4}, "shifts": [{"from": "free WOCl4's Cl bonded to W", "eV": {"r²SCAN": -2.61, "HSE06": -2.6, "PBEsol": -2.62}, "initial-state_part_in_r²SCAN_eV": -1.71, "final-state_part_in_r²SCAN_eV": -0.9}], "in_r²SCAN": {"bader_charge_without_and_with_the_hole_e": [-0.53, 0.08], "species'_gain_of_bader_electrons_with_the_hole": 0.19, "range_of_the_like_atoms'_initial-state_shifts_from_this_one_eV": [-0.14, 0.01], "correction_for_the_hole's_images_already_included_eV": 2.56}}, {"line": "O 1s", "atom": "O4", "which_is": "O in WOCl4, bonded to W", "atoms_like_it_with_itself": 1, "bond_lengths_ang": {"W": [1.7]}, "hydrogen_bonds": ["accepted from O, 1.86 Å from the H"], "height_over_the_clean_face's_outermost_heavy_atom_ang": 2.5, "doubt": "Its energy was slow to settle, probably as electrons drifted into a level that the hole pulls down. So every functional's value may include some or all of that transfer, and a measured line may be split, or lie higher. ", "binding_energy_eV": {"r²SCAN": 535.63, "HSE06": 535.78, "PBEsol": 535.65}, "shifts": [{"from": "the substrate's own line", "eV": {"r²SCAN": 1.39, "HSE06": 1.63, "PBEsol": 1.31}, "initial-state_part_in_r²SCAN_eV": 2.61, "final-state_part_in_r²SCAN_eV": -1.22}, {"from": "free WOCl4's O bonded to W", "eV": {"r²SCAN": -3.22, "HSE06": -3.15, "PBEsol": -3.22}, "initial-state_part_in_r²SCAN_eV": -2.04, "final-state_part_in_r²SCAN_eV": -1.18}], "in_r²SCAN": {"bader_charge_without_and_with_the_hole_e": [-0.8, -0.55], "species'_gain_of_bader_electrons_with_the_hole": 0.26, "correction_for_the_hole's_images_already_included_eV": 2.53}}, {"line": "O 1s", "atom": "O5", "which_is": "surface O bonded to H and Al, and to W of the species", "atoms_like_it_with_itself": 1, "bond_lengths_ang": {"H": [0.99], "Al": [2.16], "species W": [2.01]}, "hydrogen_bonds": ["donated to O, 1.92 Å from the H", "donated to O, 2.19 Å from the H"], "height_over_the_clean_face's_outermost_heavy_atom_ang": 0.7, "binding_energy_eV": {"r²SCAN": 536.23, "HSE06": 536.21, "PBEsol": 536.2}, "shifts": [{"from": "the substrate's own line", "eV": {"r²SCAN": 1.99, "HSE06": 2.05, "PBEsol": 1.86}, "initial-state_part_in_r²SCAN_eV": 2.48, "final-state_part_in_r²SCAN_eV": -0.49}], "in_r²SCAN": {"bader_charge_without_and_with_the_hole_e": [-1.29, -0.86], "correction_for_the_hole's_images_already_included_eV": 2.46}}, {"line": "Al 2p3/2", "atom": "Al6", "which_is": "surface Al bonded to 5 O", "atoms_like_it_with_itself": 1, "bond_lengths_ang": {"O": [1.78, 1.84, 1.85, 1.86, 1.91]}, "height_over_the_clean_face's_outermost_heavy_atom_ang": -1.4, "binding_energy_eV": {"r²SCAN": 77.98, "HSE06": 77.91, "PBEsol": 77.74}, "shifts": [{"from": "the substrate's own line", "eV": {"r²SCAN": 0.46, "HSE06": 0.49, "PBEsol": 0.46}, "initial-state_part_in_r²SCAN_eV": 0.32, "final-state_part_in_r²SCAN_eV": 0.14}], "in_r²SCAN": {"bader_charge_without_and_with_the_hole_e": [2.5, 2.96], "correction_for_the_hole's_images_already_included_eV": 2.22}}], "agreement_of_the_functionals": {"shifts_whose_sign_they_agree_on": 6, "shifts_whose_sign_they_disagree_on": 0, "their_mean_span": "0.11 eV, or 5% of the shifts' mean size"}, "clean_face's_top_atoms'_binding_energies_in_r²SCAN_eV": ["O bonded to H and 2 Al, 0.0 Å deep: 535.89", "Al bonded to 6 O, 0.9 Å deep: 77.47", "Al bonded to 6 O, 1.2 Å deep: 77.80", "O bonded to 4 Al, 2.2 Å deep: 534.48"], "structure": {"about": "In Å, with z along the outward normal. The atoms with lines are numbered, and the rest of the species and the slab's nearest atoms follow.", "cell_ang": [[12.576, 0.0, 0.0], [-6.288, 10.891, 0.0], [0.0, 0.0, 22.0]], "atoms": ["W1 0.00 0.00 0.00", "Cl2 1.00 2.25 0.10", "Cl3 2.20 -0.81 0.11", "O4 -0.71 -1.53 -0.23", "O5 0.14 0.22 -1.99", "Al6 -1.70 0.95 -4.11", "Cl -2.10 1.11 0.06", "Cl -0.03 0.00 2.29", "H 0.81 0.91 -2.26", "O -3.23 1.37 -4.94", "O -1.15 -0.65 -4.82", "O -0.42 2.03 -4.90", "O -1.72 2.28 -2.82", "H -0.79 -2.43 -1.85", "O -2.72 -0.04 -2.84", "H 1.03 3.07 -1.89", "Al 0.24 -1.21 -3.61", "H 2.01 -1.59 -1.90", "H -1.72 2.14 -1.87", "H -2.63 0.25 -1.92", "H 2.99 0.57 -1.86", "O 1.78 -1.69 -2.83", "O -0.94 -2.27 -2.79", "O 2.66 0.82 -2.73", "Al -4.32 0.39 -3.63", "Al -0.66 3.50 -3.62", "O 0.88 3.02 -2.84", "O 1.30 -0.18 -4.80", "O -2.07 3.96 -4.89", "H -3.98 2.58 -2.72", "Al -3.40 3.01 -5.76", "O -4.00 -1.04 -4.89"]}, "run_times": ["the ground state of a slab in VASP, in PBEsol and then r²SCAN and then HSE06, with its answer to a field (160 atoms): 2,768 s on 16 vCPUs (AMD EPYC).", "a core hole of a slab in VASP, in PBEsol and then r²SCAN and then HSE06, 6 runs (160 atoms): 1,243 to 2,452 s each on 16 vCPUs (AMD EPYC, Intel Xeon)."]}